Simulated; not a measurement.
{"formula": "PbZnO3", "space_group": "R3c", "property": "Seebeck coefficient against doping and temperature", "of": {"carriers": "electrons"}, "method": {"name": "Boltzmann equation at a constant relaxation time, on HSE06's bands with spin–orbit coupling, as our own script fitted them to its levels and r²SCAN's", "program": "The DFT code and BoltzTraP2 26.3.1", "known_error": "In our tests on 16 doped crystals with gaps under 1 eV in r²SCAN, it missed 66 measured coefficients by 20 μV/K in the median, and nine in ten by under 70."}, "notes": ["BoltzTraP2 interpolated the bands from 119 k-points that symmetry leaves distinct, and misses further points near the edges by about 1 meV.", "Each mass is that of one parabolic band with as many electrons and the same conductivity or Seebeck coefficient.", "The values without an axis are for grains of all orientations side by side.", "While one sign of carrier conducts, the coefficient depends on how the relaxation time changes with energy, and not on its length. The second set of values has scattering in proportion to the density of states, which in doped crystals missed measurements by more, nearly always falling short, and sometimes had the wrong sign.", "The highest power factor is sought among the dopings of 10¹⁷ to 10²¹ per cm³ that give the coefficient the carriers' own sign, and leave the Fermi level within 0.5 eV of the gap.", "Doping only moves the Fermi level in the static crystal's bands, which is crude at 10²¹ per cm³. Phonon drag and polarons are left out, and whether the crystal can be so doped or so heated isn't calculated.", "The remaining notes are on the crystal's structure and ground state.", "The gap of an oxide of Zn, Cd, In or tetravalent Sn in r²SCAN is often half the real one."], "caution": "Some of these results are doubtful; see the notes after them.", "structure": {"cell": {"a": 5.429, "c": 14.352}, "sites": [["Pb", "6a", 0, 0, 0], ["Zn", "6a", 0, 0, 0.218], ["O", "18b", 0.042, 0.3595, 0.2749]], "relaxed_in": "r²SCAN", "starting_structure": "a calculated one from the Materials Project"}, "values": {"net_doping_per_cm3": [1e+18, 1e+19, 1e+20, 1e+21], "seebeck_coefficient_microvolt_per_K": {"300 K": [-286, -115, -30, null], "600 K": [-376, -190, -60, null], "900 K": [-430, -240, -88, null]}, "seebeck_coefficient_with_scattering_by_density_of_states_microvolt_per_K": {"300 K": [-236, -79, -13, null], "600 K": [-323, -142, -28, null], "900 K": [-375, -186, -45, null]}, "seebeck_coefficient_by_axis_microvolt_per_K": {"a": {"300 K": [-286, -116, -30, null], "600 K": [-377, -190, -60, null], "900 K": [-431, -240, -88, null]}, "c": {"300 K": [-286, -115, -30, null], "600 K": [-376, -189, -60, null], "900 K": [-430, -240, -88, null]}}, "conductivity_over_relaxation_time_1e18_per_ohm_m_s": {"300 K": [0.14, 1.3, 11, null], "600 K": [0.13, 1.3, 11, null], "900 K": [0.12, 1.2, 10, null]}, "conductivity_over_relaxation_time_by_axis_1e18_per_ohm_m_s": {"a": {"300 K": [0.14, 1.3, 11, null], "600 K": [0.13, 1.3, 11, null], "900 K": [0.13, 1.2, 11, null]}, "c": {"300 K": [0.13, 1.3, 10, null], "600 K": [0.13, 1.2, 10, null], "900 K": [0.12, 1.2, 10, null]}}, "undoped_seebeck_coefficient_microvolt_per_K": {"900 K": -568}, "undoped_seebeck_coefficient_with_scattering_by_density_of_states_microvolt_per_K": {"900 K": -584}, "undoped_seebeck_coefficient_by_axis_microvolt_per_K": {"a": {"900 K": -564}, "c": {"900 K": -576}}, "undoped_conductivity_over_relaxation_time_1e18_per_ohm_m_s": {"900 K": 0.011}, "undoped_conductivity_over_relaxation_time_by_axis_1e18_per_ohm_m_s": {"a": {"900 K": 0.011}, "c": {"900 K": 0.011}}, "undoped_carriers_of_each_sign_per_cm3": {"900 K": 8.7e+16}, "fermi_level_above_the_conduction_band_bottom_eV": {"300 K": [-0.02, 0.08, 0.35, null], "600 K": [-0.09, 0.05, 0.34, null], "900 K": [-0.19, 0.0, 0.32, null]}, "conductivity_mass_in_electron_masses": {"300 K": [0.2, 0.21, 0.26, null], "600 K": [0.22, 0.22, 0.26, null], "900 K": [0.23, 0.23, 0.27, null]}, "seebeck_mass_in_electron_masses": {"300 K": [0.2, 0.2, 0.22, null], "600 K": [0.2, 0.2, 0.22, null], "900 K": [0.21, 0.21, 0.22, null]}, "highest_power_factor_over_relaxation_time_1e10_W_per_m_K2_s": {"300 K": 1.8, "600 K": 4.9, "900 K": 8.9}, "doping_at_that_power_factor_per_cm3": {"300 K": 7e+18, "600 K": 2e+19, "900 K": 4e+19}, "seebeck_coefficient_at_that_power_factor_microvolt_per_K": {"300 K": -134, "600 K": -134, "900 K": -135}, "gap_of_these_bands_eV": 1.19}, "ground_state": {"method": "r²SCAN", "program": "dft", "energy_above_hull_meV_per_atom": 12, "magnetic_order": "none"}, "notes_on_the_results": {"notes": ["The bands are r²SCAN's, corrected by a fit to HSE06's own levels at 54 k-points. Near the edges the fit misses a point that is left out of it by about 7 meV, on average.", "The bands have a gap of 1.19 eV, against a gap of 0.22 eV in r²SCAN with spin–orbit coupling.", "Within 0.3 eV of their bottom, the conduction bands have minima at Γ (one valley).", "The undoped values hang on the gap, and the coefficient above all on the assumption that electrons and holes have the same relaxation time. At 900 K they hold only for a perfect crystal, since a real one's defects can outnumber so few carriers. At 300 and 600 K the gap is too wide for the sums to give them.", "A null Seebeck coefficient at one doping is where the Fermi level would lie over 0.5 eV beyond the gap, which wasn't calculated."]}, "run_times": {"this_property": ["r²SCAN+SOC single point with band energies, 5 runs (10 atoms, 162 k-points): from 8 s (bands at 22 k-points) to 29 s (bands at 89 k-points) on 16 vCPUs, summing to 80 s.", "Gaussian-process model of a hybrid's correction to the bands, 3 runs: 1 to 2 s each on 4 vCPUs (AMD EPYC), summing to 4 s.", "HSE06+SOC single point with band energies, 2 runs (10 atoms, 3×3×3 k-mesh, light settings): 2.1 min (bands at 20 k-points) and 3.0 min (bands at 28 k-points) on 16 vCPUs (Intel Xeon).", "BoltzTraP2, band interpolation and Boltzmann transport (10 atoms, 20 bands, 119 irreducible k-points): 9 s on 4 vCPUs (AMD EPYC).", "BoltzTraP2, band interpolation and search for valleys (10 atoms, 20 bands, 119 irreducible k-points): 3 s on 4 vCPUs (AMD EPYC).", "Together these used 1.7 vCPU-hours."]}}